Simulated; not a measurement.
{"formula": "AgGaSiSe4", "space_group": "I-4", "property": "orbital make-up of the electronic states", "method": {"name": "r²SCAN+rVV10, with Löwdin's projections of the states", "program": "our DFT code", "known_error": "In our tests on 61 crystals, our DFT code and VASP agreed within 0.05 eV on a centre and 1 point on a share nine times in ten, but another choice of orbitals often changes a share by 10 to 60% of itself, and typically moves a centre by 0.1 eV, or by 0.3 for an early metal's d and 0.7 for a metal's p."}, "notes": ["Our DFT code projects the states on free atoms' orbitals, made orthogonal by Löwdin's method, and our own script averages over energy, so counts and shares are approximate.", "A shell's centre is the mean energy of the middle 80% of its filled states, over all its element's atoms, and its marks are the means around their 10% and 90% points. Its count includes its share of the bonds, so a formally empty shell has one too.", "The shares of the highest filled and the lowest empty state are means over any states that are degenerate with them. Those within 0.3 eV can differ, since a flatter band nearby can outweigh that state.", "These states are calculated without spin–orbit coupling, which would split Se 4p.", "The remaining notes are on the crystal's structure and ground state.", "r²SCAN+rVV10 puts Cu's and Ag's filled d levels too high, so such a compound's gap is typically 0.6 to 1.1 eV too narrow, and can close."], "caution": "Some of these results are doubtful; see the notes after them.", "structure": {"cell": {"a": 5.913, "c": 9.972}, "sites": [["Ag", "2a", 0, 0, 0], ["Ga", "2b", 0, 0, 0.5], ["Si", "2c", 0, 0.5, 0.25], ["Se", "8g", 0.2249, 0.2444, 0.3587]], "relaxed_in": "r²SCAN+rVV10", "starting_structure": "a calculated one from the Alexandria database"}, "values": {"filled_shells": {"Ag 4d": {"electrons_per_atom": 9.8, "centre_eV": -2.9, "lower_mark_eV": -4.0, "upper_mark_eV": -1.0}, "Ga 4s": {"electrons_per_atom": 1.0, "centre_eV": -7.25, "lower_mark_eV": -13.5, "upper_mark_eV": -3.7}, "Ga 4p": {"electrons_per_atom": 1.7, "centre_eV": null, "lower_mark_eV": null, "upper_mark_eV": -1.3}, "Si 3p": {"electrons_per_atom": 2.3, "centre_eV": null, "lower_mark_eV": null, "upper_mark_eV": -2.2}, "Se 4p": {"electrons_per_atom": 4.5, "centre_eV": -2.57, "lower_mark_eV": -5.7, "upper_mark_eV": -0.4}}, "shares_within_0.3_eV_of_the_valence_band_top_percent": {"Se 4p": 76, "Ag 4d": 19, "Ga 4p": 1, "Si 3p": 1, "the rest": 4}, "shares_within_0.3_eV_of_the_conduction_band_bottom_percent": {"Se 4p": 26, "Ga 4s": 19, "Ga 4p": 2, "Si 3p": 1, "Ag 4d": 1, "the rest": 51}, "shares_of_the_highest_filled_state_percent": {"Se 4p": 77, "Ag 4d": 19, "the rest": 3}, "shares_of_the_lowest_empty_state_percent": {"Se 4p": 22, "Ga 4s": 20, "the rest": 58}}, "ground_state": {"method": "r²SCAN+rVV10", "program": "our DFT code", "energy_above_hull_meV_per_atom": 0, "magnetic_order": "none"}, "notes_on_the_results": {"notes": ["Part of Ga 4p lies far down, among the s bands, which pull its lower mark down to −13.2 eV, and can pull its centre too, which comes out at −5.59 eV, so neither is given as a value.", "Part of Si 3p lies far down, among the s bands, which pull its lower mark down to −13.0 eV, and can pull its centre too, which comes out at −5.84 eV, so neither is given as a value.", "Energies are from the valence-band top, and states are counted down to −12 eV, or −17 for Ga 4s, Ga 4p, Si 3p and Se 4p. A shell may have gaps between its marks, so its centre is a mean and needn't be a level. Weight in a distant band can pull a mark far out, and the centre too.", "The rest of the states lies in shells that aren't named, such as most elements' outer s, or in no orbital, as between the atoms. At the conduction-band bottom it is so large that the named shells are a poor description. Most metals' empty p shells aren't projected on, so their neighbours' counts and shares take in part of that weight."]}, "run_times": {"this_property": ["Our DFT code, r²SCAN+rVV10 single point with density of states (7 atoms, 5×5×5 k-mesh, 11×11×11 k-mesh for the density of states): 29 s on 16 vCPUs (AMD EPYC)."]}}